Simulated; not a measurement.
{"formula": "W2MnB2", "space_group": "P4/mbm", "property": "magnetic ground state among collinear orders", "method": {"name": "r²SCAN", "program": "dft", "known_error": "On metals of V to Ni other than oxides and halides in our tests, it told rightly whether a magnet has a net moment or is an antiferromagnet in 82 of 96, made strong magnets' net moments 14% too large on average, and gave moments to 13 of 22 that have no magnetic order."}, "notes": ["The moments are spins alone, and a site's is that within a sphere whose radius is about 0.4 of its atom's shortest bond.", "The values with spin–orbit coupling rest on a further run, with no atom moved and the spins started along c. All the others leave it out.", "r²SCAN can give a metal moments that are too large, or that the real one lacks, and can choose the wrong order."], "caution": "Some of these results are doubtful; see the notes after them.", "values": {"magnetic_order": "antiferromagnetic", "kind_of_order_is_decided_in_this_method": true, "net_moment_μB_per_formula_unit": 0.0, "site_moments_μB": {"Mn": [2.43, -2.43]}, "with_spin_orbit": {"sizes_of_spin_moments_μB": {"Mn": 2.42}}, "without_it_on_the_same_k_points": {"sizes_of_spin_moments_μB": {"Mn": 2.41}}, "list_of_orders": [{"order": "the ground state's order (spins opposed in none of the Mn–Mn pairs at 3.15 Å, all at 4.10 Å and none at 5.80 Å)", "energy_meV_per_magnetic_atom": -27}, {"order": "spins opposed in half of the Mn–Mn pairs at 3.15 Å, none at 4.10 Å and none at 5.80 Å", "energy_meV_per_magnetic_atom": -25}, {"order": "spins opposed in none of the Mn–Mn pairs at 3.15 Å, half at 4.10 Å and all at 5.80 Å", "energy_meV_per_magnetic_atom": -22}, {"order": "spins opposed in none of the Mn–Mn pairs at 3.15 Å, half at 4.10 Å and half at 5.80 Å", "energy_meV_per_magnetic_atom": -20}, {"order": "parallel spins", "energy_meV_per_magnetic_atom": 0}, {"order": "spins opposed in all of the Mn–Mn pairs at 3.15 Å, none at 4.10 Å and none at 5.80 Å", "energy_meV_per_magnetic_atom": 1.6}]}, "structure": {"cell": {"a": 5.789, "c": 3.165}, "sites": [["W", "4g", 0.1776, 0.6776, 0], ["Mn", "2b", 0, 0, 0.5], ["B", "4h", 0.3869, 0.8869, 0.5]], "relaxed_in": "r²SCAN", "starting_structure": "a measured one from the Crystallography Open Database"}, "ground_state": {"method": "r²SCAN", "program": "dft", "energy_above_hull_meV_per_atom": 0}, "notes_on_the_results": {"notes": ["By their coarse meshes of k-points, the list's energies can be several meV off.", "Learned potentials relaxed some other structures of this formula and put them higher, and DFT didn't calculate them, so one may still be lower.", "Spins are parallel out to 3.17 Å, and opposed in all of the Mn–Mn pairs at 4.09 Å and in all at 5.17 Å. The spins form alternating (100) layers, 2.9 Å apart.", "This is the lowest state found from 16 collinear starts. The list's distances and energies, per Mn, are from rougher runs with fewer k-points, on the structure relaxed from parallel spins. With the two compared states relaxed and with the full k-points, this state lies 37 meV per Mn below parallel spins. The list leaves out further states, from −13.7 up."]}}